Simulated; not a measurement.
{"formula": "YbP", "space_group": "Fm-3m", "property": "Bader charges", "method": {"name": "r²SCAN, with Bader's analysis of the density", "program": "our DFT code", "known_error": "In our tests on over 100 crystals, our DFT code's and VASP's mean charges of an element differed by 0.01 e in the median, and by about 0.3 e at most, in perchlorates, where our DFT code's match a calculation with all the electrons."}, "notes": ["A Bader charge is not an oxidation state: in a salt it's usually smaller, and in an alloy it also counts how the atoms share the space.", "Our own script averages the atoms' charges, and gives any maximum of the density on a bond between two like atoms of a non-metal or metalloid to those atoms.", "Electrons between the atoms, as in an electride, count as an atom's unless the density has a maximum there.", "The values leave out spin–orbit coupling.", "The remaining notes are on the crystal's structure and ground state.", "r²SCAN binds trivalent Yb too weakly, by about 0.6 eV for each Yb atom beyond its usual error, and divalent YbCl₂ by 0.4, in our tests against measurement. It also puts Yb's filled 4f levels too high, which narrows the gap of a compound of divalent Yb or closes it.", "r²SCAN can give a metal moments that are too large, or that the real one lacks, and can choose the wrong order."], "caution": "The crystal's structure or ground state is in some doubt; see the notes after the results.", "structure": {"cell": {"a": 5.606}, "sites": [["Yb", "4a", 0, 0, 0], ["P", "4b", 0.5, 0.5, 0.5]], "relaxed_in": "r²SCAN", "starting_structure": "a calculated one from the Materials Project"}, "values": {"mean_charges_e": {"Yb": 1.64, "P": -1.64}, "mean_basin_volumes_Å3": {"Yb": 15.1, "P": 29.0}}, "ground_state": {"method": "r²SCAN", "program": "our DFT code", "energy_above_hull_meV_per_atom": 0, "magnetic_order": "antiferromagnetic"}, "notes_on_the_results": {"notes": ["The remaining notes are on the crystal's structure and ground state.", "Learned potentials relaxed some other structures of this formula and put them higher, and DFT didn't calculate them, so one may still be lower.", "Spin–orbit coupling takes the ground state's density of states at the Fermi level from 2.27 to 3.13 per eV per atom. So large a change may come from a sharp peak, and is then unreliable.", "Spin–orbit coupling takes the ground state's largest spin moment from 0.53 to 0.34 μB."]}, "run_times": {"this_property": ["Our DFT code, r²SCAN single point with Bader charges (4 atoms, 2,304 k-points, spin-polarised): 2.0 min on 4 vCPUs (AMD EPYC)."]}}